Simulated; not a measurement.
{"material": "amorphous SiO₂/largely crystalline HfO₂ with an oxide layer of 50% Ga and 50% Y", "family": "dipole layers between amorphous silica and largely crystalline hafnia", "design": {"dopant": "Ga", "codopant": "Y", "share": 50}, "added_cations_1e14_per_cm2": {"Ga": 3.63, "Y": 3.63}, "method": "Learned potentials made this structure. NEP89 quenched the two films, and PET-MAD relaxed them, and then, with every mass set to 25 u, melted the middle of the stack at 5000 K, held it at 3200 K for 4.5 ps, cooled it to 1400 K in 9 ps and then to 100 K, and relaxed it. r²SCAN at 500 eV (PAW, Γ point, dipole correction) then relaxed it for up to 12 steps, towards 0.12 eV/Å. Atoms tagged 0 stayed where the potentials put them, and those tagged 2 moved as one body. The undoped stacks' and crystalline oxides' values were calculated beforehand in the DFT code, with the same PAW files. A threshold shift is the vacuum step of a blank, which is the same stack with a layer of HfO₂, less this stack's.", "check_against_measurements": "This method missed its check: for six elements, differences between mean shifts were 0.32 V off, where 0.25 was allowed and predicting no change gives 0.44. That supports a large change's direction, and not its size. The other quantities are unchecked. No measured shift was compared for Ga. Measured with Y alone, in other stacks: −0.14 V for 0.1 nm of its oxide, and −0.22 V for 0.7 nm (Zheng et al., IEEE Transactions on Electron Devices, 2022).", "limits": "There is no silicon channel, gate metal or fixed charge, and the layer was put at the interface by hand. The potentials have no explicit long-range electrostatics. PET-MAD's energies favour large dipoles more than r²SCAN's do, so it probably exaggerates differences between layers. The slab's free faces can set its gap. The melt's height is fixed by an assumed volume for each oxide, which the added thickness mostly repeats.", "note": "This is one small glass. Its step scatters from glass to glass by 0.6 to 1.2 V, depending on the layer, so only the mean of many is a prediction. A state's shares are as the DFT code divides it among the atoms, and another division would give other shares.", "zero_of_the_shifts": "The blank only adds HfO₂ to HfO₂, which should shift nothing, yet its vacuum step lies 0.26 ± 0.05 V from that of the stack with no layer, for an unknown cause. So the zero of these shifts is unsure by about that much, and those from the blank were mostly more negative than the measured ones. This layer's mean shift is negative from the blank and positive from the stack with no layer, so the calculation doesn't show which way it moves a threshold.", "threshold_shift_of_all_cells_V": {"mean": -0.249, "standard_error": 0.071, "cells": 126, "mean_from_the_stack_with_no_layer": 0.009}, "r2SCAN": {"vacuum_step_hafnia_less_silica_eV": -1.549, "slab_gap_eV": 3.361, "highest_filled_state_shares": {"O": 0.94, "Si": 0.0, "Hf": 0.0, "Ga": 0.03, "Y": 0.02}, "lowest_empty_state_shares": {"O": 0.46, "Si": 0.0, "Hf": 0.54, "Ga": 0.0, "Y": 0.0}, "threshold_shift_V": 0.183, "largest_force_left_eV_per_angstrom": 0.299, "dopants": {"Ga": {"effective_coordination_number": 3.69, "oxygen_bond_angstrom": 1.829, "share_of_its_oxygens_on_Si": 0.25, "share_of_its_oxygens_on_Hf": 0.33}, "Y": {"effective_coordination_number": 5.53, "oxygen_bond_angstrom": 2.292, "share_of_its_oxygens_on_Si": 0.35, "share_of_its_oxygens_on_Hf": 0.57}}, "Si_O_Si_bridges": 44, "oxygens_on_one_Si": 8, "O_O_bonds": 0}, "structure_from_the_learned_potentials": {"cell_angstrom": [10.5, 10.5, 29.0], "elements": "O O O O O Si Si O Si Si Si Si O O O O O O Si O O O Si O Si Si O Si Si O O O O O O Si O O O O Si O O O O Si Si Si O O O Si Si Si O O O O O O O Si O O O Si O O Si Si O O Hf O O O Hf Hf O O O O Hf O O Hf O O Hf O Hf O O O Hf O O O O O Hf Hf O O O O O O O Hf O O O O O O O Hf Hf Hf Hf O O O O O Hf O O Hf Hf O O Hf Hf O O Hf Hf O Hf Hf O O Ga O Y O O O Y O O Ga Y O O Ga Y O Ga O O O", "tags": "00011101110100101100001110110011101000110001010010101100001001111000111112211211212111211122221112222112222221121112112221112222221211211211122111111111111111111111", "positions_angstrom": [[0.65, 7.372, 8.641], [7.923, 1.244, 8.869], [8.606, 9.774, 5.856], [2.744, 3.385, 12.879], [3.186, 9.756, 10.44], [7.878, 6.863, 9.993], [7.054, 9.508, 6.299], [0.633, 0.018, 14.296], [8.27, 2.78, 9.179], [5.356, 6.559, 11.46], [3.577, 5.791, 7.231], [3.682, 9.085, 11.828], [9.646, 9.429, 8.164], [1.666, 3.479, 5.304], [8.987, 8.005, 10.14], [0.365, 2.667, 7.402], [0.748, 7.839, 14.272], [8.852, 3.742, 12.592], [6.63, 6.561, 7.034], [2.725, 1.775, 6.926], [2.504, 6.864, 6.632], [7.392, 6.573, 8.479], [2.99, 2.446, 11.579], [1.865, 1.288, 11.364], [5.203, 6.235, 14.405], [6.426, 0.661, 8.607], [5.806, 0.506, 10.087], [8.622, 4.051, 11.08], [10.016, 9.482, 6.596], [9.395, 3.806, 5.532], [9.614, 3.206, 10.023], [8.578, 5.617, 10.724], [5.054, 9.842, 12.348], [0.58, 0.2, 6.413], [6.839, 1.006, 12.707], [1.262, 1.297, 7.416], [8.175, 3.65, 7.845], [7.003, 2.709, 5.605], [7.267, 3.359, 10.366], [4.81, 5.365, 10.508], [0.353, 3.848, 6.256], [1.536, 0.612, 8.844], [5.041, 6.431, 7.323], [4.452, 1.834, 11.854], [3.737, 4.37, 6.486], [2.486, 4.99, 13.055], [5.783, 1.675, 5.914], [3.136, 2.977, 5.92], [5.854, 6.064, 12.913], [4.432, 2.27, 5.187], [5.797, 10.121, 16.14], [7.929, 3.869, 6.258], [3.257, 4.974, 10.185], [1.762, 0.044, 10.316], [6.676, 9.743, 7.872], [6.801, 7.912, 6.129], [5.627, 1.62, 7.549], [6.175, 0.134, 5.473], [3.365, 7.467, 17.559], [0.434, 5.36, 6.872], [0.163, 8.031, 6.179], [10.267, 8.552, 9.371], [0.585, 9.433, 10.47], [3.428, 4.093, 19.899], [2.48, 9.27, 12.858], [0.928, 6.899, 7.085], [2.892, 5.455, 8.663], [7.207, 5.324, 6.147], [5.627, 0.765, 11.676], [1.576, 9.24, 14.202], [3.048, 3.364, 10.236], [3.586, 5.777, 14.078], [1.314, 0.739, 19.279], [1.503, 0.13, 21.8], [10.247, 8.235, 23.81], [6.68, 6.662, 20.202], [6.985, 1.083, 16.831], [3.25, 1.546, 22.283], [8.133, 2.687, 17.605], [0.041, 6.538, 20.11], [6.752, 0.176, 23.754], [2.646, 9.158, 15.422], [10.248, 6.795, 22.286], [7.062, 4.229, 19.445], [8.96, 8.228, 16.052], [8.412, 2.664, 19.525], [4.999, 7.909, 21.996], [9.728, 4.168, 19.663], [1.76, 7.455, 19.046], [0.734, 7.669, 17.31], [5.0, 9.383, 23.385], [8.511, 5.381, 21.8], [3.25, 0.177, 23.756], [8.496, 7.907, 21.998], [6.671, 4.258, 17.056], [8.29, 0.577, 15.304], [4.939, 4.82, 17.842], [6.746, 8.235, 23.813], [4.999, 2.661, 21.993], [6.751, 5.426, 23.755], [5.0, 4.132, 23.383], [1.296, 4.393, 19.83], [8.02, 5.73, 17.54], [10.252, 5.426, 23.76], [3.25, 5.428, 23.758], [3.25, 8.237, 23.81], [8.511, 0.129, 21.8], [1.502, 5.38, 21.801], [10.252, 0.175, 23.758], [9.843, 9.047, 17.64], [1.47, 2.692, 18.666], [8.5, 2.658, 21.998], [3.119, 1.272, 20.195], [8.687, 8.095, 19.082], [6.566, 2.713, 15.659], [1.499, 7.908, 21.999], [10.0, 2.586, 15.014], [4.105, 9.051, 16.668], [3.248, 6.797, 22.285], [6.747, 6.796, 22.286], [1.5, 9.382, 23.385], [3.404, 6.849, 20.179], [10.109, 1.439, 20.146], [5.882, 9.394, 19.327], [5.004, 0.134, 21.8], [10.252, 2.985, 23.807], [8.5, 9.381, 23.385], [6.748, 2.987, 23.809], [1.502, 2.658, 21.996], [1.502, 4.131, 23.385], [7.704, 9.65, 19.895], [3.252, 2.986, 23.81], [8.246, 0.02, 18.216], [4.861, 5.496, 19.736], [6.749, 1.548, 22.284], [1.814, 5.489, 18.348], [1.134, 5.165, 13.887], [8.503, 4.132, 23.384], [4.852, 0.594, 19.47], [8.389, 8.822, 13.117], [8.495, 5.937, 19.554], [10.251, 1.545, 22.283], [5.001, 5.382, 21.799], [3.472, 10.337, 18.102], [0.652, 3.935, 15.23], [2.342, 3.928, 16.002], [6.746, 9.479, 14.104], [0.018, 5.281, 16.332], [5.335, 1.888, 17.983], [5.966, 5.293, 15.455], [3.37, 3.247, 17.715], [4.114, 7.574, 11.632], [2.423, 5.541, 11.5], [9.43, 7.672, 13.923], [1.935, 6.307, 16.003], [6.882, 1.278, 20.179], [0.824, 9.271, 19.302], [9.033, 6.312, 16.109], [7.961, 2.479, 13.965], [5.194, 7.794, 14.913], [10.195, 0.866, 15.578], [8.648, 6.114, 14.368], [6.559, 7.357, 10.773], [0.301, 0.354, 17.262]]}, "structure_after_r2SCAN": {"cell_angstrom": [10.5, 10.5, 29.0], "elements": "O O O O O Si Si O Si Si Si Si O O O O O O Si O O O Si O Si Si O Si Si O O O O O O Si O O O O Si O O O O Si Si Si O O O Si Si Si O O O O O O O Si O O O Si O O Si Si O O Hf O O O Hf Hf O O O O Hf O O Hf O O Hf O Hf O O O Hf O O O O O Hf Hf O O O O O O O Hf O O O O O O O Hf Hf Hf Hf O O O O O Hf O O Hf Hf O O Hf Hf O O Hf Hf O Hf Hf O O Ga O Y O O O Y O O Ga Y O O Ga Y O Ga O O O", "tags": "00011101110100101100001110110011101000110001010010101100001001111000111112211211212111211122221112222112222221121112112221112222221211211211122111111111111111111111", "positions_angstrom": [[0.65, 7.372, 8.641], [7.923, 1.244, 8.869], [8.606, 9.774, 5.856], [2.68, 3.27, 12.808], [3.055, 9.774, 10.412], [7.771, 6.84, 10.018], [7.054, 9.508, 6.299], [0.315, -0.277, 14.179], [8.209, 2.796, 9.191], [5.122, 6.533, 11.362], [3.577, 5.791, 7.231], [3.465, 8.935, 11.721], [9.646, 9.429, 8.164], [1.666, 3.479, 5.304], [8.932, 7.936, 10.13], [0.365, 2.667, 7.402], [0.342, 7.531, 13.883], [8.427, 3.697, 12.672], [6.63, 6.561, 7.034], [2.725, 1.775, 6.926], [2.504, 6.864, 6.632], [7.392, 6.573, 8.479], [2.91, 2.314, 11.526], [1.685, 1.249, 11.38], [4.679, 6.044, 14.368], [6.426, 0.661, 8.607], [5.719, 0.399, 10.026], [8.399, 4.031, 11.144], [10.016, 9.482, 6.596], [9.395, 3.806, 5.532], [9.478, 3.226, 10.144], [8.433, 5.624, 10.849], [4.871, 9.569, 12.286], [0.58, 0.2, 6.413], [6.7, 0.729, 12.582], [1.262, 1.297, 7.416], [8.175, 3.65, 7.845], [7.003, 2.709, 5.605], [7.114, 3.384, 10.286], [4.722, 5.194, 10.557], [0.353, 3.848, 6.256], [1.536, 0.612, 8.844], [5.041, 6.431, 7.323], [4.306, 1.59, 11.84], [3.737, 4.37, 6.486], [2.142, 4.802, 12.885], [5.783, 1.675, 5.914], [3.136, 2.977, 5.92], [5.395, 6.28, 12.923], [4.432, 2.27, 5.187], [5.157, 9.884, 15.867], [7.929, 3.869, 6.258], [3.183, 4.832, 10.135], [1.629, 0.03, 10.312], [6.676, 9.743, 7.872], [6.801, 7.912, 6.129], [5.627, 1.62, 7.549], [6.175, 0.134, 5.473], [2.632, 7.192, 17.494], [0.434, 5.36, 6.872], [0.163, 8.031, 6.179], [10.208, 8.512, 9.36], [0.472, 9.413, 10.472], [2.627, 3.808, 19.546], [2.266, 9.034, 12.774], [0.928, 6.899, 7.085], [2.892, 5.455, 8.663], [7.207, 5.324, 6.147], [5.464, 0.49, 11.623], [1.21, 8.92, 14.007], [3.018, 3.212, 10.165], [3.085, 5.661, 13.98], [0.539, 0.452, 18.992], [0.65, -0.221, 21.525], [9.394, 7.884, 23.535], [5.841, 6.373, 19.906], [6.319, 0.792, 16.578], [2.398, 1.195, 22.009], [7.464, 2.394, 17.388], [-0.829, 6.252, 19.856], [5.899, -0.174, 23.48], [2.12, 8.602, 15.306], [9.396, 6.444, 22.012], [6.295, 3.931, 19.13], [7.979, 8.046, 15.942], [7.644, 2.318, 19.301], [4.146, 7.558, 21.722], [8.924, 3.851, 19.43], [0.9, 7.172, 18.82], [-0.076, 7.444, 17.042], [4.147, 9.032, 23.11], [7.658, 5.03, 21.526], [2.397, -0.174, 23.481], [7.644, 7.556, 21.724], [5.978, 3.911, 16.869], [7.8, 0.265, 15.219], [4.187, 4.559, 17.534], [5.893, 7.884, 23.538], [4.146, 2.31, 21.718], [5.898, 5.075, 23.481], [4.147, 3.781, 23.109], [0.484, 4.068, 19.526], [7.37, 5.406, 17.226], [9.4, 5.075, 23.485], [2.397, 5.076, 23.483], [2.398, 7.886, 23.536], [7.658, -0.222, 21.526], [0.649, 5.028, 21.526], [9.399, -0.176, 23.483], [9.039, 8.816, 17.438], [0.686, 2.402, 18.358], [7.647, 2.307, 21.723], [2.318, 0.978, 19.925], [7.852, 7.802, 18.829], [5.968, 2.395, 15.413], [0.646, 7.557, 21.725], [9.537, 2.269, 14.789], [3.585, 8.701, 16.592], [2.395, 6.446, 22.01], [5.894, 6.446, 22.012], [0.647, 9.031, 23.111], [2.51, 6.51, 19.952], [9.329, 1.149, 19.886], [5.014, 9.13, 18.817], [4.152, -0.217, 21.525], [9.399, 2.634, 23.533], [7.647, 9.03, 23.111], [5.895, 2.636, 23.534], [0.65, 2.307, 21.721], [0.649, 3.78, 23.11], [6.797, 9.273, 19.627], [2.399, 2.635, 23.535], [7.504, -0.235, 18.095], [4.011, 5.242, 19.417], [5.896, 1.197, 22.01], [0.896, 5.235, 18.071], [0.653, 4.851, 13.448], [7.65, 3.78, 23.11], [4.051, 0.378, 19.146], [8.215, 8.804, 12.856], [7.688, 5.62, 19.259], [9.398, 1.194, 22.009], [4.148, 5.031, 21.524], [2.712, 10.184, 17.752], [0.036, 3.759, 14.828], [1.655, 3.807, 15.74], [6.614, 8.916, 14.175], [-0.711, 5.164, 15.765], [4.643, 1.686, 17.709], [5.484, 4.93, 15.182], [2.616, 2.954, 17.398], [3.816, 7.464, 11.239], [2.217, 5.369, 11.35], [9.115, 7.383, 13.294], [1.284, 6.147, 15.798], [6.029, 0.95, 19.921], [-0.004, 8.986, 19.089], [8.265, 6.165, 15.745], [7.494, 2.228, 13.838], [4.701, 7.456, 15.16], [9.715, 0.554, 15.339], [7.902, 6.25, 13.969], [6.405, 7.281, 10.751], [-0.392, 0.063, 17.071]]}, "run_times": ["melt and quench of 2 cells with the learned potential PET-MAD, 64 runs (164 atoms): 1,965 to 5,488 s each on 4 vCPUs (AMD EPYC, Intel Xeon).", "r²SCAN relaxation, 127 runs (164 atoms): 103 to 983 s each on 16 vCPUs (AMD EPYC, Intel Xeon).", "HSE06 single point, 4 runs (164 atoms): 441 to 606 s each on 16 vCPUs (AMD EPYC)."]}